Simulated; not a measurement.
{"title": "First ligand exchange, on β-Si₃N₄(0001) with 6.0 NH₂ and 6.0 NH per nm²: Sb(OEt)₃ binds at N–H and loses OEt as EtOH", "sort": "first ligand exchange", "process": "Steps of this sort occur in a precursor's half-cycle of atomic layer deposition. These molecules and this surface are one of many combinations that were calculated for comparison, and need not be a working process.", "equation": "N–H* + Sb(OEt)₃ → N–Sb(OEt)₂* + EtOH", "notation": "A star marks what is bound to the surface. OEt is ethoxo.", "surface": "β-Si₃N₄(0001) with 6.0 NH₂ and 6.0 NH per nm²", "molecules": ["Sb(OEt)₃, triethoxoantimony", "EtOH, ethanol"], "series": [{"series": "on several surfaces: Sb(OEt)₃ binds at X–H and loses OEt as EtOH", "what_changes": "the surface", "here": "β-Si₃N₄(0001) with 6.0 NH₂ and 6.0 NH per nm²"}, {"series": "on β-Si₃N₄(0001) with 6.0 NH₂ and 6.0 NH per nm²: M(OEt)₃ binds at N–H and loses OEt as EtOH", "what_changes": "the central atom M", "here": "Sb"}, {"series": "on β-Si₃N₄(0001) with 6.0 NH₂ and 6.0 NH per nm²: SbL₃ binds at N–H and loses L as HL", "what_changes": "the ligand L", "here": "OEt"}], "method": {"slab": "The slab was cut from the bulk crystal, with five atomic planes. Its lowest layers are held at the bulk's places, and their cut bonds are capped with H. Its top was annealed with the learned potential PET-MAD-S 1.6, and r²SCAN+rVV10 then chose among several forms. The cell has r²SCAN+rVV10's own lattice constants. The crystal's own narrow channels run straight through the slab, to its held back. For this record DFT relaxed all but the 60 held atoms of the slab's 159 (Si₄₅N₆₉H₄₅), in a periodic cell of 13.16 by 13.16 Å at 120° (1.50 nm²) that is 27.5 Å high.", "dft": "Plane-wave PAW DFT in our DFT code, with a cutoff of 540 eV (around which the plane waves fade out), the Γ point alone, Gaussian smearing of 0.01 eV and a dipole correction. Each gas is one molecule in a box, at the same cutoff. Structures were converged on r²SCAN+rVV10's own forces, to 0.03 eV/Å unless a doubt says otherwise, by our optimiser, in which a learned potential only chooses the next point. Each energy is then a single point with a search for lower electronic states, magnetic ones included. The values in HSE06-D3(BJ), rev-vdW-DF2, RPBE and ωB97M-V are such single points on r²SCAN+rVV10's structures, and not those methods' own minima or saddles. RPBE has no dispersion term, so can put a state that dispersion binds, as it does a large adsorbed molecule, far too high.", "search": "Paths were searched with the potential PET-MAD (PET-MAD-S 1.6, learned from r²SCAN without spin), with D3(BJ) added. From 18 choices of reacting atoms it relaxed 248 poses with the bonds half made, tried to climb from 40 of them to saddles, and drove the bonds from 20 other starts, and found 40 paths, repeats included. The choices were of these sorts: at an NH₂ bonded to one Si, with that group's own hydrogen; at an NH bonded to two Si, with that group's own hydrogen; at an NH₂ bonded to one Si, with the proton of a neighbour, an NH bonded to two Si; at an NH bonded to two Si, with the proton of a neighbour, an NH₂ bonded to one Si; at an NH bonded to two Si, with that group's own hydrogen, from a start that also touches an NH₂ bonded to one Si; at an NH₂ bonded to one Si, with that group's own hydrogen, from a start that also touches an NH bonded to two Si; at an NH₂ bonded to one Si, with that group's own hydrogen, from a start that also touches an NH₂ bonded to one Si. A second learned potential made 191 further searches for saddles and relaxed 200 poses of the adsorbed gas. 10 of the lowest paths were then tried in DFT. The record gives one that runs downhill from the gas if there is one, and otherwise the lowest, preferring those without side reactions. Each saddle has a negative curvature in DFT, and was followed down on both sides. A lower path, or another reaction altogether, may exist. Any barrier between the gas and the path's start wasn't searched for in DFT.", "clusters": "A value “on a cluster” is the slab's in ωB97M-V, plus the named method's less ωB97M-V's on C6H20NO3SbSi, which is cut from each structure around the reacting atoms, with H on its 3 cut bonds. A gas is its own cluster. Those runs are our DFT code's, all-electron and scalar-relativistic, with the functionals in x2c-TZVPPall with added diffuse functions, and with no counterpoise correction. CCSD(T) is on restricted Hartree–Fock orbitals, with a frozen core and frozen natural orbitals, in x2c-TZVPPall, and MP2 adds the step to x2c-QZVPPall with diffuse functions, without extrapolating. Whatever the cluster leaves out, such as most of a molecule's binding by dispersion, stays the hybrid's. As a test of the cut, the change from r²SCAN+rVV10 to ωB97M-V in the barrier differs by 0.02 eV between cluster and slab, or 2% of that value.", "zero_point_terms": "They are harmonic, from the vibrations of 11 atoms at and around the reacting bonds, with all the others held. Each is for r²SCAN+rVV10's own states, and needn't suit a method whose value is between others. None is given for a value whose free molecule isn't wholly among those atoms.", "warnings": "The optimiser's points go through the program's interface for dynamics, which can warn of a trajectory's energy whenever the search jumps to an unrelated structure. A real change of electronic state at a given structure shows against its single point, and is then listed as a doubt."}, "known_errors": ["This sort of step missed our check against measurements. Against 4 measured apparent activation energies, of silanes with silica's OH and of water with Al–CH₃, with zero-point terms added, r²SCAN+rVV10 was off by 0.27 eV on average (31% of their mean size), and too low in 2. On the same structures the error was 0.26 eV (30%) in HSE06-D3(BJ), 0.28 eV (33%) in rev-vdW-DF2, 0.48 eV (56%) in RPBE. Of 5 differences over 0.3 eV between those cases, r²SCAN+rVV10 had the right sign in 3, and was off by 0.45 eV (55%) on average. One reference was measured in supercritical CO₂, and one is our slope through two measured rates. No barrier of a metal precursor, or on a nitride, was checked. As a rough test of energies, one molecule's ligand exchanges in r²SCAN+rVV10 released this share of a whole cycle's measured heat, which includes the film's condensation: 72% for Al₂O₃.", "In 97 random steps of this kind, searched with one potential, a second search with twice the tries found a path more than 0.1 eV lower, or one with no barrier, in 16, where barriers averaged 0.9 eV. Three slower ones hadn't ended, and neither search can find a mechanism that wasn't among its routes.", "On our structures, mostly of non-metals, VASP's single points repeated 133 of r²SCAN+rVV10's barriers to 0.008 eV on average (1% of their mean size), and 159 reaction energies to 0.012 eV (1%). A finer k-mesh moved such values by under 0.01 eV on average (under 1%), and by 0.17 eV at most.", "Energies are electronic ones, extrapolated to no smearing, with no zero-point, thermal or entropy terms and no spin–orbit coupling. They hold for this slab and coverage, and the slab's size wasn't varied for this case."], "reacting_bonds": {"site_and_mechanism": "at an NH₂ bonded to one Si, with that group's own hydrogen", "bonds_to_form": ["H137–O163", "Sb160–N134"], "bonds_to_break": ["N134–H137"], "bonds_free_to_break_or_stay": ["Sb160–O163"]}, "outcome": "One saddle was found on the path.", "values": [{"quantity": "barrier", "definition": "The energy of the saddle less that of the adsorbed complex. The path itself starts 0.25 eV above the latter, and no barrier between those two was calculated.", "eV": {"r²SCAN+rVV10": 0.84, "CCSD(T) on a cluster": 0.96, "HSE06-D3(BJ)": 0.95, "rev-vdW-DF2": 0.84, "RPBE": 1.14, "ωB97M-V": 0.98}, "agreement": "The slab's 4 methods with dispersion span 0.14 eV, or 17% of r²SCAN+rVV10's value.", "zero_point_term_to_add_eV": {"r²SCAN+rVV10": -0.11}}, {"quantity": "saddle's energy from the gas", "definition": "The energy of the saddle less that of the reactants apart. It's negative where the saddle lies below the gas's level.", "eV": {"r²SCAN+rVV10": -0.17, "CCSD(T) on a cluster": -0.09, "HSE06-D3(BJ)": -0.21, "rev-vdW-DF2": -0.01, "RPBE": 1.59, "ωB97M-V": -0.09}, "agreement": "The slab's 4 methods with dispersion agree on the sign, and span 0.20 eV, or 118% of r²SCAN+rVV10's value. RPBE, without dispersion, has the opposite sign to r²SCAN+rVV10."}, {"quantity": "reverse barrier", "definition": "The energy of the saddle less that of the path's end.", "eV": {"r²SCAN+rVV10": 0.7, "CCSD(T) on a cluster": 0.87, "HSE06-D3(BJ)": 0.79, "rev-vdW-DF2": 0.69, "RPBE": 1.02, "ωB97M-V": 0.86}, "agreement": "The slab's 4 methods with dispersion span 0.17 eV, or 24% of r²SCAN+rVV10's value.", "zero_point_term_to_add_eV": {"r²SCAN+rVV10": -0.12}}, {"quantity": "largest rise", "definition": "Each method's own largest rise from one state to a later one, between the reactants and the products, among the states that it calculated. In r²SCAN+rVV10 it's from the adsorbed complex to the saddle.", "eV": {"r²SCAN+rVV10": 0.84, "CCSD(T) on a cluster": 0.96, "HSE06-D3(BJ)": 0.95, "rev-vdW-DF2": 0.84, "RPBE": 1.59, "ωB97M-V": 0.98}, "agreement": "The slab's 4 methods with dispersion span 0.14 eV, or 17% of r²SCAN+rVV10's value.", "zero_point_term_to_add_eV": {"r²SCAN+rVV10": -0.11}}, {"quantity": "adsorption energy", "definition": "The energy of the adsorbed complex less that of the reactants apart. It's negative where the gas binds, before it reacts. Only places near the reacting sites were searched.", "eV": {"r²SCAN+rVV10": -1.01, "CCSD(T) on a cluster": -1.05, "HSE06-D3(BJ)": -1.16, "rev-vdW-DF2": -0.86, "RPBE": 0.44, "ωB97M-V": -1.07}, "agreement": "The slab's 4 methods with dispersion agree on the sign, and span 0.30 eV, or 30% of r²SCAN+rVV10's value. RPBE, without dispersion, has the opposite sign to r²SCAN+rVV10."}, {"quantity": "reaction energy", "definition": "The energy of the products apart less that of the reactants apart. It's negative where the step releases energy. The surface after was relaxed from this path's end, and may not be in its lowest form.", "eV": {"r²SCAN+rVV10": -0.27, "CCSD(T) on a cluster": -0.37, "HSE06-D3(BJ)": -0.49, "rev-vdW-DF2": -0.19, "RPBE": 0.35, "ωB97M-V": -0.36}, "agreement": "The slab's 4 methods with dispersion agree on the sign, and span 0.30 eV, or 111% of r²SCAN+rVV10's value. RPBE, without dispersion, has the opposite sign to r²SCAN+rVV10."}, {"quantity": "reaction energy before anything leaves", "definition": "The energy of the path's end less that of the reactants apart.", "eV": {"r²SCAN+rVV10": -0.87, "CCSD(T) on a cluster": -0.96, "HSE06-D3(BJ)": -1.01, "rev-vdW-DF2": -0.71, "RPBE": 0.57, "ωB97M-V": -0.95}, "agreement": "The slab's 4 methods with dispersion agree on the sign, and span 0.30 eV, or 34% of r²SCAN+rVV10's value. RPBE, without dispersion, has the opposite sign to r²SCAN+rVV10."}, {"quantity": "desorption energy of what leaves", "definition": "The energy of the products apart less that of the path's end. It includes the surface's relaxation afterwards, and no barrier to it was searched for.", "eV": {"r²SCAN+rVV10": 0.6, "CCSD(T) on a cluster": 0.59, "HSE06-D3(BJ)": 0.52, "rev-vdW-DF2": 0.51, "RPBE": -0.21, "ωB97M-V": 0.6}, "agreement": "The slab's 4 methods with dispersion agree on the sign, and span 0.09 eV, or 15% of r²SCAN+rVV10's value. RPBE, without dispersion, has the opposite sign to r²SCAN+rVV10."}], "rate_constants": {"about": "log₁₀ of rates in s⁻¹ over one saddle at one site, by harmonic transition-state theory. Each takes its method's energies, and r²SCAN+rVV10's quantum vibrations of the atoms that the zero-point terms cover, with those under 50 cm⁻¹ raised to that. The spread is that of the methods with dispersion. It isn't the whole error, since tunnelling, other paths, anharmonic motion and the other atoms' entropy are left out. None is given where a barrier is too low for the theory, or from a molecule that the method binds by under 3kT. They haven't been checked against measurements, and aren't rates of growth or etching.", "tables": [{"of": "From the adsorbed complex over the saddle. The molecule can desorb instead, so this doesn't rank gases by how readily they react.", "rates": [{"celsius": 100, "log10_per_second": {"r²SCAN+rVV10": 2.7, "CCSD(T) on a cluster": 1.1, "HSE06-D3(BJ)": 1.1, "rev-vdW-DF2": 2.6, "RPBE": null, "ωB97M-V": 0.7}, "spread_in_decades": 2.0}, {"celsius": 200, "log10_per_second": {"r²SCAN+rVV10": 4.8, "CCSD(T) on a cluster": 3.5, "HSE06-D3(BJ)": 3.5, "rev-vdW-DF2": 4.7, "RPBE": null, "ωB97M-V": 3.2}, "spread_in_decades": 1.6}, {"celsius": 300, "log10_per_second": {"r²SCAN+rVV10": 6.1, "CCSD(T) on a cluster": 5.1, "HSE06-D3(BJ)": 5.1, "rev-vdW-DF2": 6.1, "RPBE": null, "ωB97M-V": 4.9}, "spread_in_decades": 1.2}, {"celsius": 400, "log10_per_second": {"r²SCAN+rVV10": 7.1, "CCSD(T) on a cluster": 6.2, "HSE06-D3(BJ)": 6.2, "rev-vdW-DF2": 7.0, "RPBE": null, "ωB97M-V": 6.0}, "spread_in_decades": 1.1}]}, {"of": "Backwards from the path's end over the saddle. The molecule can desorb instead, so this doesn't rank gases by how readily they react.", "rates": [{"celsius": 100, "log10_per_second": {"r²SCAN+rVV10": 4.8, "CCSD(T) on a cluster": 2.5, "HSE06-D3(BJ)": 3.5, "rev-vdW-DF2": 4.8, "RPBE": null, "ωB97M-V": 2.5}, "spread_in_decades": 2.3}, {"celsius": 200, "log10_per_second": {"r²SCAN+rVV10": 6.4, "CCSD(T) on a cluster": 4.6, "HSE06-D3(BJ)": 5.4, "rev-vdW-DF2": 6.5, "RPBE": null, "ωB97M-V": 4.7}, "spread_in_decades": 1.9}, {"celsius": 300, "log10_per_second": {"r²SCAN+rVV10": 7.5, "CCSD(T) on a cluster": 6.0, "HSE06-D3(BJ)": 6.7, "rev-vdW-DF2": 7.6, "RPBE": null, "ωB97M-V": 6.1}, "spread_in_decades": 1.6}, {"celsius": 400, "log10_per_second": {"r²SCAN+rVV10": 8.3, "CCSD(T) on a cluster": 7.0, "HSE06-D3(BJ)": 7.6, "rev-vdW-DF2": 8.3, "RPBE": null, "ωB97M-V": 7.1}, "spread_in_decades": 1.3}]}]}, "notes": ["A separate search over sites and conformers found no product of this equation alone that lies more than 0.05 eV below this path's."], "states": {"about": "All of these are r²SCAN+rVV10's, unless a key names another method. An atom's number is its place in the cell, and a bonded neighbour is any atom within about 1.3 times the sum of the covalent radii, which at a saddle can be a mere contact. Energies count from the surface before the step, with any arriving gas far away. An imaginary wavenumber is from DFT's curvature along a direction that the optimiser's model gave, so its size is a lower limit. Stiff vibrations are the harmonic ones above 1300 cm⁻¹, of the atoms around the reacting bonds alone. A slab's gap and edges are those of the whole thin slab at its k-points, surface states and underside included, so they aren't the material's own. Where a molecule has no bound empty level, its LUMO is a state of its box. The dipole is the whole cell's, and is positive where its positive end is on top.", "in_order": [{"state": "the surface before the step", "is": "a minimum", "lengths_Å": {"N134–H137": 1.01}, "stiff_vibrations_per_cm": [1534, 3525, 3625], "bonded_neighbours_Å": {"N134": "H140 1.01, H137 1.01, Si86 1.73", "H137": "N134 1.01"}, "bader_charges_e": {"N134": -1.57, "H137": 0.36}, "gap_eV": {"r²SCAN+rVV10": 3.73, "HSE06-D3(BJ)": 4.21}, "band_edges_from_the_vacuum_eV": {"r²SCAN+rVV10": {"highest_filled": -4.25, "lowest_empty": -0.52}, "HSE06-D3(BJ)": {"highest_filled": -4.84, "lowest_empty": -0.63}}, "dipole_e_Å": 0.76}, {"state": "the arriving gas", "is": "a molecule of SbC₆H₁₅O₃", "lengths_Å": {"Sb160–O163": 1.96}, "stiff_vibrations_per_cm": [1381, 1512, 2978, 3009], "bonded_neighbours_Å": {"Sb160": "O171 1.94, O163 1.96, O179 1.97", "O163": "C162 1.43, Sb160 1.96"}, "bader_charges_e": {"Sb160": 1.89, "O163": -1.19}, "homo_lumo_gap_eV": {"r²SCAN+rVV10": 5.15, "HSE06-D3(BJ)": 6.0}}, {"state": "the adsorbed complex", "is": "a minimum off the path, the lowest that was found with the gas whole, which may lie at another site", "energy_eV": -1.01, "lengths_Å": {"Sb160–O163": 2.0, "Sb160–N134": 2.94, "Sb160–N142": 2.97}, "stiff_vibrations_per_cm": [1382, 1493, 1544, 2972, 3006, 3492, 3590], "bonded_neighbours_Å": {"N134": "H140 1.01, H137 1.01, Si86 1.74", "N142": "H148 1.01, H146 1.01, Si88 1.74", "Sb160": "O163 2.00, O179 2.00, O171 2.00", "O163": "C162 1.42, Sb160 2.00"}, "bader_charges_e": {"N134": -1.56, "N142": -1.56, "Sb160": 1.93, "O163": -1.21, "sum over the atoms from the gas": -0.08}, "gap_eV": {"r²SCAN+rVV10": 3.93, "HSE06-D3(BJ)": 4.4}, "dipole_e_Å": 0.53}, {"state": "the path's start", "is": "a minimum", "energy_eV": -0.76, "lengths_Å": {"H137–O163": 2.77, "Sb160–N134": 2.21, "N134–H137": 1.02, "Sb160–O163": 2.12}}, {"state": "the saddle", "is": "a saddle", "energy_eV": -0.17, "lengths_Å": {"H137–O163": 1.24, "Sb160–N134": 2.12, "N134–H137": 1.28, "Sb160–O163": 2.43}, "angles_deg": {"N134–H137–O163": 145, "Sb160–O163–H137": 67, "H137–N134–Sb160": 79, "O163–Sb160–N134": 63}, "imaginary_wavenumber_per_cm": 1065, "stiff_vibrations_per_cm": [1372, 1454, 1510, 1714, 2969, 2993, 3423], "bonded_neighbours_Å": {"N134": "H140 1.02, H137 1.28, Si86 1.78, Sb160 2.12", "H137": "O163 1.24, N134 1.28", "Sb160": "O179 1.98, O171 2.00, O163 2.43, N134 2.12", "O163": "H137 1.24, C162 1.42, Sb160 2.43"}, "bader_charges_e": {"N134": -1.68, "H137": 0.55, "Sb160": 1.85, "O163": -1.21}, "gap_eV": {"r²SCAN+rVV10": 3.56, "HSE06-D3(BJ)": 4.35}, "dipole_e_Å": 0.5}, {"state": "the path's end", "is": "a minimum", "energy_eV": -0.87, "lengths_Å": {"H137–O163": 0.98, "Sb160–N134": 2.01, "N134–H137": 3.03, "Sb160–O163": 3.13}, "stiff_vibrations_per_cm": [1344, 1507, 1516, 2956, 2986, 3324, 3519], "bonded_neighbours_Å": {"N134": "H140 1.01, Si86 1.72, Sb160 2.01", "H137": "O163 0.98", "Sb160": "O171 1.98, O179 2.04, N134 2.01", "O163": "H137 0.98, C162 1.42"}, "bader_charges_e": {"N134": -1.73, "H137": 0.61, "Sb160": 1.82, "O163": -1.19}, "gap_eV": {"r²SCAN+rVV10": 3.76, "HSE06-D3(BJ)": 4.26}, "dipole_e_Å": 0.65}, {"state": "the surface after the step", "is": "a minimum", "lengths_Å": {"Sb160–N134": 1.99}, "stiff_vibrations_per_cm": [3465], "bonded_neighbours_Å": {"N134": "H140 1.02, Si86 1.72, Sb160 1.99", "Sb160": "O171 1.97, O179 1.98, N134 1.99"}, "bader_charges_e": {"N134": -1.74, "Sb160": 1.78}, "gap_eV": {"r²SCAN+rVV10": 3.49, "HSE06-D3(BJ)": 4.3}, "band_edges_from_the_vacuum_eV": {"r²SCAN+rVV10": {"highest_filled": -4.51, "lowest_empty": -1.02}, "HSE06-D3(BJ)": {"highest_filled": -5.1, "lowest_empty": -0.8}}, "dipole_e_Å": 0.55}, {"state": "the leaving gas", "is": "a molecule of C₂H₆O", "lengths_Å": {"H137–O163": 0.96}, "stiff_vibrations_per_cm": [1434, 1519, 2966, 2995, 3826], "bonded_neighbours_Å": {"H137": "O163 0.96", "O163": "H137 0.96, C162 1.43"}, "bader_charges_e": {"H137": 0.56, "O163": -1.11}, "homo_lumo_gap_eV": {"r²SCAN+rVV10": 6.35, "HSE06-D3(BJ)": 6.97}}]}, "structures": {"about": "Positions in Å of the reacting groups and the atoms that hold them, with the vacuum along +z. The slab is periodic in its plane, so two bonded atoms may be printed a cell apart. The minima and saddles are r²SCAN+rVV10's.", "the path's start": "Si86 1.52 9.85 12.96; N134 1.93 8.93 14.45; H137 1.30 8.12 14.54; H140 2.85 8.52 14.37; Sb160 1.98 9.88 16.44; C161 -1.94 11.41 16.71; C162 -0.89 10.34 16.96; O163 -0.04 10.17 15.85; H164 -1.48 12.40 16.63; H165 -2.47 11.20 15.78; H166 -2.67 11.43 17.52; H167 -0.31 10.61 17.86; H168 -1.38 9.38 17.20; C169 5.25 7.19 17.09; C170 4.19 7.73 16.14; O171 3.88 9.07 16.44; H172 5.59 6.19 16.78; H173 4.87 7.12 18.11; H174 6.11 7.86 17.11; H175 4.58 7.64 15.11; H176 3.30 7.08 16.19; C177 1.58 6.15 18.38; C178 1.76 7.65 18.41; O179 1.24 8.21 17.22; H180 2.14 5.71 17.55; H181 0.52 5.90 18.24; H182 1.92 5.70 19.31; H183 1.23 8.07 19.28; H184 2.83 7.90 18.54", "the saddle": "Si86 1.51 9.83 13.02; N134 1.74 9.01 14.58; H137 0.67 9.35 15.20; H140 1.85 8.00 14.51; Sb160 2.55 9.95 16.30; C161 -1.86 11.04 16.94; C162 -0.76 10.00 17.00; O163 0.16 10.20 15.94; H164 -1.45 12.04 17.05; H165 -2.38 11.00 15.97; H166 -2.59 10.88 17.73; H167 -0.23 10.07 17.96; H168 -1.17 8.99 16.95; C169 5.41 7.01 16.98; C170 4.40 7.62 16.03; O171 4.31 9.02 16.22; H172 5.55 5.95 16.78; H173 5.08 7.12 18.02; H174 6.37 7.51 16.89; H175 4.69 7.42 14.99; H176 3.42 7.14 16.18; C177 2.13 6.76 19.01; C178 2.34 8.23 18.68; O179 1.79 8.49 17.40; H180 2.66 6.13 18.29; H181 1.07 6.52 18.97; H182 2.51 6.54 20.01; H183 1.84 8.85 19.43; H184 3.41 8.47 18.71", "the path's end": "Si86 1.54 9.81 13.03; N134 2.07 9.05 14.48; H137 0.04 9.54 16.68; H140 1.81 8.09 14.64; Sb160 2.61 10.04 16.15; C161 -2.13 11.93 16.90; C162 -1.50 10.61 17.28; O163 -0.51 10.28 16.32; H164 -1.39 12.73 16.92; H165 -2.54 11.86 15.89; H166 -2.94 12.18 17.59; H167 -1.05 10.67 18.28; H168 -2.26 9.82 17.32; C169 5.36 7.00 17.17; C170 4.31 7.64 16.28; O171 4.26 9.03 16.56; H172 5.44 5.93 16.96; H173 5.09 7.12 18.23; H174 6.33 7.46 17.02; H175 4.57 7.48 15.23; H176 3.34 7.17 16.46; C177 0.89 7.34 19.04; C178 1.71 8.51 18.55; O179 1.47 8.70 17.16; H180 1.17 6.44 18.50; H181 -0.17 7.52 18.88; H182 1.05 7.17 20.10; H183 1.45 9.42 19.11; H184 2.78 8.33 18.72"}, "run_times": ["search for the step's paths with the learned potential PET-MAD and D3(BJ) (184 atoms): 8,195 s on 16 vCPUs (Intel Xeon).", "first guesses at the step's saddles with the learned potential PET-MAD and D3(BJ) (184 atoms): 1,072 s on 16 vCPUs (AMD EPYC).", "searches for saddles and their ends with a learned potential, and not DFT, 3 runs (184 atoms): 52 to 233 s each on one shared H100.", "turning groups about their bonds, with no energies: 5 s on 4 vCPUs (AMD EPYC).", "relaxations with a learned potential, and not DFT, 2 runs (175 to 184 atoms): 45 to 58 s each on one shared H100.", "checks of the proposed structures with the learned potential PET-MAD and D3(BJ), 2 runs (184 atoms): 70 to 911 s each on 8 vCPUs (Intel Xeon).", "r²SCAN+rVV10 relaxation in our DFT code, with the learned potential PET-MAD choosing the steps, 10 runs (159 to 184 atoms): 39 to 157 s each on 16 vCPUs (AMD EPYC, Intel Xeon).", "r²SCAN+rVV10 single point in our DFT code, with a search for lower electronic states, 13 runs (159 to 184 atoms): 52 to 355 s each on 16 vCPUs (AMD EPYC, Intel Xeon).", "r²SCAN+rVV10 relaxation of a molecule in our DFT code, with the learned potential PET-MAD choosing the steps (25 atoms): 63 s on 16 vCPUs (Intel Xeon).", "r²SCAN+rVV10 single point of a molecule in our DFT code, with a search for lower electronic states (25 atoms): 55 s on 16 vCPUs (Intel Xeon Platinum 8488C).", "r²SCAN+rVV10 search for saddles and their ends in our DFT code, with the learned potential PET-MAD choosing the steps (184 atoms): 1,806 s on 16 vCPUs (AMD EPYC).", "search for the lowest product with the learned potential PET-MAD and D3(BJ) (184 atoms): 971 s on 16 vCPUs (AMD EPYC).", "r²SCAN+rVV10 relaxation of a molecule in our DFT code, with the learned potential PET-MAD choosing the steps, 2 runs (9 atoms): 18 to 74 s each on 8 vCPUs (AMD EPYC, Intel Xeon).", "r²SCAN+rVV10 single point of a molecule in our DFT code, with a search for lower electronic states, 2 runs (9 atoms): 28 to 29 s each on 8 vCPUs (AMD EPYC, AMD EPYC 9755).", "rev-vdW-DF2 single point of a molecule in our DFT code, with a search for lower electronic states (25 atoms): 34 s on 16 vCPUs (Intel Xeon).", "RPBE single point of a molecule in our DFT code, with a search for lower electronic states (25 atoms): 28 s on 16 vCPUs (Intel Xeon).", "HSE06-D3(BJ) single point of a molecule in our DFT code, with a search for lower electronic states (25 atoms): 14 s on one H100.", "ωB97M-V single point of a molecule in our DFT code, with a search for lower electronic states (25 atoms): 19 s on one H100.", "rev-vdW-DF2 single point of a molecule in our DFT code, with a search for lower electronic states (9 atoms): 26 s on 8 vCPUs (AMD EPYC).", "RPBE single point of a molecule in our DFT code, with a search for lower electronic states (9 atoms): 16 s on 8 vCPUs (Intel Xeon).", "HSE06-D3(BJ) single point of a molecule in our DFT code, with a search for lower electronic states (9 atoms): 32 s on 8 vCPUs (AMD EPYC).", "ωB97M-V single point of a molecule in our DFT code, with a search for lower electronic states (9 atoms): 74 s on 8 vCPUs (AMD EPYC).", "rev-vdW-DF2 single point in our DFT code, with a search for lower electronic states (159 atoms): 59 s on 16 vCPUs (AMD EPYC).", "RPBE single point in our DFT code, with a search for lower electronic states (159 atoms): 32 s on 16 vCPUs (AMD EPYC).", "HSE06-D3(BJ) single point in our DFT code, with a search for lower electronic states (159 atoms): 16 s on one H200.", "ωB97M-V single point in our DFT code, with a search for lower electronic states (159 atoms): 24 s on one H200.", "rev-vdW-DF2 single points on 4 structures in our DFT code, with a search for lower electronic states (184 atoms): 308 s on 16 vCPUs (AMD EPYC).", "RPBE single points on 4 structures in our DFT code, with a search for lower electronic states (184 atoms): 204 s on 16 vCPUs (AMD EPYC).", "HSE06-D3(BJ) single points on 4 structures in our DFT code, with a search for lower electronic states (184 atoms): 65 s on one H100.", "ωB97M-V single points on 4 structures in our DFT code, with a search for lower electronic states (184 atoms): 3,506 s on 16 vCPUs (Intel Xeon).", "r²SCAN+rVV10 force constants by finite differences in our DFT code, 6 runs (25 to 184 atoms): 337 to 1,182 s each on 16 vCPUs (AMD EPYC, Intel Xeon).", "r²SCAN+rVV10 force constants by finite differences in our DFT code (9 atoms): 122 s on 8 vCPUs (AMD EPYC).", "single points of a molecule or a capped cluster in HSE06-D3(BJ), ωB97M-V, r²SCAN+rVV10, in a triple-zeta basis, in our DFT code, 7 runs (7 to 32 atoms): 4 to 44 s each on 8 vCPUs (AMD EPYC, AMD EPYC 9755, Intel Xeon).", "CCSD(T) of a molecule or a capped cluster in a triple-zeta basis, with MP2 in a quadruple-zeta one, in our DFT code, 2 runs (7 to 9 atoms): 9 to 11 s each on 8 vCPUs (AMD EPYC 9755, Intel Xeon).", "CCSD(T) of a molecule or a capped cluster in a triple-zeta basis, with MP2 in a quadruple-zeta one, in our DFT code, 5 runs (23 to 32 atoms): 141 to 320 s each on 32 vCPUs (AMD EPYC, Intel Xeon)."]}